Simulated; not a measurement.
{"formula": "K2Pb2O3", "space_group": "I2_13", "property": "large polarons", "method": {"name": "r²SCAN, by Fröhlich's model and Feynman's solution of it, from the band masses, the Born charges and the vibrations at Γ", "program": "dft", "known_error": "In our tests on six simple semiconductors and halides, the electrons' coupling lay within 20% of the value that follows from measurements in five (listed by Devreese, arXiv:cond-mat/0004497) and was half of it in CuCl (whose measured phonon we took from memory), and holes, edges of d or f bands and compounds of Pb, Bi or Po weren't tested."}, "notes": ["Spin–orbit coupling is left out. Where an edge is made of the levels of Pb, other than s levels, it can change that carrier's mass severalfold, and the other values change with the mass.", "Masses are in electron masses, at the polar phonons' energy from each band edge, and α is the Fröhlich coupling. The model leaves out short-range forces, which can trap a carrier whatever its α.", "Here k is in the reciprocal vectors of the cell that is given.", "The remaining notes are on the crystal's structure and ground state.", "The gap in r²SCAN is typically 20 to 30% too narrow, by our tests.", "With spin–orbit coupling a gap in r²SCAN is usually too narrow, so it needn't be nearer the real one than the gap without."], "caution": "The crystal's structure or ground state is in some doubt; see the notes after the results.", "values": {"electron_frohlich_coupling": 1.38, "electron_polaron_binding_meV": 69, "electron_polaron_mass_m_e": 0.62, "hole_frohlich_coupling": 1.08, "hole_polaron_binding_meV": 54, "hole_polaron_mass_m_e": 0.39, "mean_longitudinal_polar_phonon_meV": 49}, "structure": {"cell": {"a": 8.45}, "sites": [["K", "8a", 0.0239, 0.0239, 0.0239], ["Pb", "8a", 0.2567, 0.2567, 0.2567], ["O", "12b", 0.2858, 0, 0.25]], "relaxed_in": "r²SCAN", "starting_structure": "a measured one from the Crystallography Open Database"}, "ground_state": {"method": "r²SCAN", "program": "dft", "energy_above_hull_meV_per_atom": 0, "magnetic_order": "none"}, "notes_on_the_results": {"notes": ["ε∞ is 4.68 and ε₀ is 9.71, and 1/ε∞ − 1/ε₀, as a mean over directions, is 0.111. The longitudinal polar modes that screen most lie between 21 and 77 meV. One mean stands for them only roughly.", "Electrons, at a point near k = (0.56, 0, 0): the conductivity mass is 0.46, and α uses ⟨√m⟩² = 0.52. Summed over the polar modes, α is 1.38, and with a mean phonon of 49 meV the length √(ħ/2mω) is 12.2 Å. The polaron is bound by 69.2 meV, and its mass is 0.62. With the band's anisotropy, the coupling is taken to add to the polaron's mass as α = 1.62 would in a round band. By direction and band, the masses run from about 0.24 to 1.4 or more, so one mass stands for them only roughly.", "Holes, at H: the conductivity mass is 0.32, and α uses ⟨√m⟩² = 0.32. Summed over the polar modes, α is 1.08, and with a mean phonon of 49 meV the length √(ħ/2mω) is 15.6 Å. The polaron is bound by 53.8 meV, and its mass is 0.39.", "The remaining notes are on the crystal's structure and ground state.", "Learned potentials relaxed some other structures of this formula and put them higher, and DFT didn't calculate them, so one may still be lower."]}, "run_times": {"this_property": ["r²SCAN DFPT Γ-point phonons, permittivity and Born charges with their ground state (14 atoms, 4×4×4 k-mesh, further k-points of its own for the field's response): 52 s on 16 vCPUs (AMD EPYC).", "r²SCAN single point with band energies, 2 runs (14 atoms, 32 k-points): 11 s (bands at 56 k-points) and 16 s (bands at 99 k-points) on 16 vCPUs (AMD EPYC).", "r²SCAN single point with band energies (14 atoms, 32 k-points, bands at 1 k-point): 9 s on 4 vCPUs (AMD EPYC).", "Together these used 22 vCPU-minutes."]}}